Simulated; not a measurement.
{"formula": "MnInBr3", "space_group": "Pnma", "property": "Bader charges", "method": {"name": "r²SCAN+U+rVV10 (U = 1.7 eV on Mn), with Bader's analysis of the density", "program": "our DFT code", "known_error": "In our tests on over 100 crystals, our DFT code's and VASP's mean charges of an element differed by 0.01 e in the median, and by about 0.3 e at most, in perchlorates, where our DFT code's match a calculation with all the electrons."}, "notes": ["A Bader charge is not an oxidation state: in a salt it's usually smaller, and in an alloy it also counts how the atoms share the space.", "Our own script averages the atoms' charges, and gives any maximum of the density on a bond between two like atoms of a non-metal or metalloid to those atoms.", "The remaining notes are on the crystal's structure and ground state.", "In our tests on five chlorides and bromides, the gap in r²SCAN with a U was up to 1.5 eV too narrow.", "r²SCAN+U+rVV10 can choose the wrong magnetic order, or give one to a crystal that really has none."], "structure": {"cell": {"a": 9.398, "b": 3.961, "c": 15.195}, "sites": [["Mn", "4c", 0.1626, 0.25, 0.0559], ["In", "4c", 0.4611, 0.25, 0.8245], ["Br", "4c", 0.0241, 0.25, 0.8967], ["Br", "4c", 0.1706, 0.25, 0.4965], ["Br", "4c", 0.2792, 0.25, 0.2118]], "relaxed_in": "r²SCAN+U+rVV10 (U = 1.7 eV on Mn)", "starting_structure": "a calculated one from the Materials Project"}, "values": {"mean_charges_e": {"Mn": 1.35, "In": 0.75, "Br": -0.7}, "mean_basin_volumes_Å3": {"Mn": 12.3, "In": 28.9, "Br": 33.4}}, "ground_state": {"method": "r²SCAN+U+rVV10", "program": "our DFT code", "energy_above_hull_meV_per_atom": 0, "magnetic_order": "antiferromagnetic"}, "run_times": {"this_property": ["Our DFT code, r²SCAN+U+rVV10 single point with Bader charges (20 atoms, 72 k-points, spin-polarised): 81 s on 16 vCPUs (AMD EPYC)."]}}